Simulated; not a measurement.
{"formula": "Fe2Ni8Ir", "space_group": "C2/m", "property": "magnetocrystalline anisotropy and orbital moments", "method": {"name": "r²SCAN with spin–orbit coupling, in the projected form, by second variation, summed by tetrahedra", "program": "dft", "known_error": "On 20 ferromagnetic metals in our tests, given their measured structures and orders, it had the measured easy direction for 16 and the anisotropy constant within a factor of two for 10, but another order can reverse its sign. r²SCAN has no unique form for spins that can tilt. On 60 random magnets with small cells, in the DFT code but with smearing, older PAW data and coarser k-meshes, the spin–orbit part in its multicollinear form, which we trust less, differed from the projected form's by a median of 21%, and had the other sign for 6. In the projected form, second variation came within 10% of self-consistent runs for 56 of the 58 of those that had both."}, "notes": ["The anisotropy field is 2K/M, the magnetic hardness is √(K/μ₀M²), and the bound on the energy product is for a coercivity as large as that field.", "With so heavy an element, second variation can be a third off a self-consistent result.", "The anisotropy is for 0 K, and includes the dipolar energy. We haven't tested the orbital moments against measurements.", "An element's sites are numbered as they come in the structure.", "The remaining notes are on the crystal's structure and ground state.", "r²SCAN puts the magnetic metals Cr, Fe and Co too low in energy beside many of their compounds, so one that has been made can seem unstable, most of all where that element is among its competing phases.", "r²SCAN can give a metal moments that are too large, or that the real one lacks, and can choose the wrong order."], "values": {"anisotropy_constant_MJ_per_m3": 0.75, "anisotropy_energy_meV_per_magnetic_atom": 0.057, "easy_axis": "[0.56 0 1]", "hard_axis": "b", "direction_is_clear_of_the_k_point_error": true, "anisotropy_field_T": 1.6, "magnetic_hardness_parameter": 0.83, "bound_on_the_energy_product_kJ_per_m3": 274, "spin_magnetisation_T": 1.17, "orbital_moments_μB": {"spins along [0.56 0 1]": {"Fe": 0.062, "Ni1": 0.049, "Ni2": 0.046, "Ni3": 0.05, "Ni4": 0.031, "Ir": 0.082}, "spins along [−0.29 0 1]": {"Fe": 0.069, "Ni1": 0.057, "Ni2": 0.05, "Ni3": 0.046, "Ni4": 0.053, "Ir": 0.068}}}, "structure": {"cell": {"a": 12.779, "b": 3.55, "c": 5.622, "beta": 105.31}, "sites": [["Fe", "4i", 0.3595, 0, 0.8121], ["Ni", "4i", 0.0914, 0, 0.4588], ["Ni", "4i", 0.1835, 0, 0.905], ["Ni", "4i", 0.2728, 0, 0.3657], ["Ni", "4i", 0.4529, 0, 0.2777], ["Ir", "2a", 0, 0, 0]], "relaxed_in": "r²SCAN", "starting_structure": "a calculated one from the Alexandria database"}, "ground_state": {"method": "r²SCAN", "program": "dft", "energy_above_hull_meV_per_atom": 35, "magnetic_order": "ferromagnetic"}, "notes_on_the_results": {"notes": ["Spin–orbit coupling is added to the collinear state by second variation. In r²SCAN the spin moments within atomic spheres are Fe 3.13, Ni1 0.78, Ni2 0.78, Ni3 0.81, Ni4 0.78, Ir 0.60 μB. The magnetic atoms are taken to be those of Fe, Ni1, Ni2, Ni3 and Ni4.", "The easiest direction is [0.56 0 1]. Spins along [−0.29 0 1] cost 0.057 meV per magnetic atom more, and along b, the hardest, 0.076. The barrier between the first two is K = 0.75 MJ/m³, to within about 0.05 from the k-points and how they are summed.", "In meV per magnetic atom, the energy along [−0.29 0 1] less that along [0.56 0 1] is made of +0.064 from spin–orbit coupling in second variation with smearing, −0.007 from removing the smearing and +0.001 from the dipolar fields between the atoms (without a sample's shape). Half the change in each element's spin–orbit energy is Fe −0.075, Ni +0.046, Ir +0.099. That splits what two elements cause together equally between them, and would add up to the first part if second order were exact.", "Orbital moments are means over a site's atoms, projected on orthogonalised (Löwdin) atomic orbitals, in second variation, and positive where parallel to the atom's spin.", "The dipolar part is summed over the spin density of the run without spin–orbit coupling. It leaves out each atom's field on itself, taking an atom to be all the points that lie nearest to it.", "In its projected form, r²SCAN sees the spin density only along the direction that is being tested, so a tilt of the spins away from that direction has no exchange field.", "The finest k-mesh has 9,072 points. The directions' energies are summed on it by tetrahedra, which have no smearing but converge more slowly with the k-mesh. The density, the spin and orbital moments and the elements' shares have a Gaussian smearing of 0.1 eV. The PAW data and the cutoff, of 627 eV, are the defaults of the DFT code."]}, "run_times": {"this_property": ["r²SCAN single point (11 atoms, 336 k-points, spin-polarised): 30 s on 8 vCPUs (Intel Xeon).", "NumPy and SciPy, dipolar sum over the spin density: 4 s on 8 vCPUs (Intel Xeon).", "r²SCAN single point with force-theorem magnetic anisotropy, continued from the converged state, 2 runs (11 atoms, 336 k-points, spin-polarised): 6.9 min (2,688-point k-mesh for the non-self-consistent bands) and 18 min (9,072-point k-mesh for the non-self-consistent bands) on 8 vCPUs (Intel Xeon).", "Together these used 3.4 vCPU-hours."]}}